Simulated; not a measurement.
{"formula": "OsTe2Cl12", "space_group": "P-1", "property": "Mössbauer parameters", "of": {"nucleus": "189Os"}, "method": {"name": "r²SCAN+rVV10", "program": "dft", "known_error": "These runs use the DFT code's usual PAW data, as the ground state did."}, "notes": ["The parameters are for atoms at rest. Velocities are for the γ ray of 36.2 keV. The coupling is eQVzz, for the ground level's tabulated quadrupole moment Q of +860 mb (Stone, IAEA, INDC(NDS)-0833, 2021).", "The hyperfine field rests on the calculated magnetic order, leaves out its orbital and dipolar parts, which can be as large, and isn't given as a value. It has hardly been tested at this nucleus, and may be several times off.", "The isomer shift is against a source of ¹⁸⁹Ir, from the density at the nucleus by a straight line that is fitted to the measured shifts of 5 sites. So few sites, none of them in an alloy, make the known error itself unsure, and three of them are complex ions, which we calculated in salts of our own choice. We haven't compared this nucleus's calculated couplings with measured ones.", "Spin–orbit coupling is left out, which can move the gradients at and beside Os and Te. In our tests it moved some heavy elements' by next to nothing, and Bi's in Bi₂Se₃ by over half.", "The gradients are those of the magnetic state, whose order, uneven filling of the orbitals or slight distortion can give a site a gradient or an asymmetry that the structure's symmetry forbids.", "The gradient at Os depends on how its open d shell is filled, which spin–orbit coupling, left out here, can change. In our tests on four salts of Fe with nearly degenerate d orbitals, the splittings were mostly 1.6 to 3 times too large.", "The remaining notes are on the crystal's structure and ground state.", "Without a U, the gap in r²SCAN+rVV10 of a compound with moments on an open d shell can be several times too narrow.", "The magnetic orders were compared without spin–orbit coupling, which is strong on Os, and can change which is lowest.", "r²SCAN+rVV10 can choose the wrong magnetic order, or give one to a crystal that really has none."], "caution": "The crystal's structure or ground state is in some doubt; see the notes after the results.", "structure": {"cell": {"a": 6.461, "b": 6.927, "c": 10.538, "alpha": 70.94, "beta": 76.24, "gamma": 64.45}, "sites": [["Os", "1a", 0, 0, 0], ["Te", "2i", 0.249, 0.2559, 0.2474], ["Cl", "2i", -0.0045, 0.0219, 0.2169], ["Cl", "2i", 0.0343, 0.6947, 0.5687], ["Cl", "2i", 0.0813, 0.3194, 0.9041], ["Cl", "2i", 0.3926, 0.7903, 0.9935], ["Cl", "2i", 0.4323, 0.436, 0.308], ["Cl", "2i", 0.4863, 0.9032, 0.3591]], "relaxed_in": "r²SCAN+rVV10", "starting_structure": "a calculated one from the Materials Project"}, "values": {"sites": {"Os": {"isomer_shift_mm_per_s": 0.91, "quadrupole_coupling_mm_per_s": 22.42, "Vzz_1e21_V_per_m2": 31.5, "asymmetry": 0.68, "Vzz_axis": "at 27° to its shortest bond (to Cl)", "contact_hyperfine_field_T": null}}}, "ground_state": {"method": "r²SCAN+rVV10", "program": "dft", "energy_above_hull_meV_per_atom": 2, "magnetic_order": "antiferromagnetic", "kind_of_order_is_decided_in_this_method": false}, "notes_on_the_results": {"notes": ["At Os the calculation gives a contact hyperfine field of size 52.2 T.", "By Löwdin's projections in the DFT code, Os's d orbitals hold 6.36 electrons, and dxy + dx²−y² − (dxz + dyz)/2 − dz² is +0.53, with z along the axis of Vzz. These counts move charge from anions to cations, so they compare only between sites with like neighbours, and to about 0.03 electron. A positive imbalance makes Vzz more positive, but uneven p orbitals, which aren't counted, often outweigh it.", "The remaining notes are on the crystal's structure and ground state.", "Learned potentials relaxed some other structures of this formula and put them higher, and DFT didn't calculate them, so one may still be lower.", "The magnetic order is undecided, since the lowest states are too close to rank with confidence.", "The gap depends on the order: in r²SCAN+rVV10 and on the same k-points, another state, with a net moment of 2.0 μB per formula unit, has a gap that is 0.13 eV narrower.", "The ground state's band edges weren't searched for again with spin–orbit coupling, so its gap with that may be too wide."]}, "run_times": {"this_property": ["r²SCAN+rVV10 single point with electric field gradients (30 atoms, 60 k-points, spin-polarised): 87 s on 16 vCPUs (AMD EPYC).", "r²SCAN+rVV10 single point (30 atoms, 60 k-points, spin-polarised): 4.1 min on 16 vCPUs (Intel Xeon).", "Together these used 88 vCPU-minutes."]}}